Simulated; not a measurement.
{"formula": "Li6FeBr6Cl2", "space_group": "I4/mmm", "property": "refractive index and optical absorption", "method": {"name": "r²SCAN+U by independent particles, moved to HSE06's gap, without excitons, local fields, phonons or spin–orbit coupling", "program": "dft", "known_error": "We have no test on magnets, and in our tests on 54 other crystals with direct gaps over 1.2 eV, it missed the refractive index measured below the gap by 3% on average."}, "notes": ["In a magnet one shift for all transitions is crude, and those within an ion's own shell, which colour many such crystals, are missing.", "The onsets share the error of HSE06's gap. In our tests on 44 magnetic insulators of 3d metals, HSE06 missed the measured gap, mostly an edge of absorption, by 0.7 eV on average, and was usually too wide.", "The remaining notes are on the crystal's structure and ground state.", "In our tests on five chlorides and bromides, the gap in r²SCAN with a U was up to 1.5 eV too narrow.", "r²SCAN+U can choose the wrong magnetic order, or give one to a crystal that really has none.", "With a U, an order of the d orbitals can distort a crystal far more than it really does."], "caution": "Some of these results are doubtful; see the notes after them.", "values": {"refractive_index_at_long_wavelengths": 1.82, "electronic_permittivity": 3.31, "refractive_index_at_589_nm": 1.85, "abbe_number": 36, "onset_of_direct_absorption_at_1_per_μm_eV": 4.13, "onset_above_band_gap_eV": 0.28, "onset_of_direct_absorption_at_10_per_μm_eV": 5.25, "direct_absorption_at_589_nm_per_μm": 0, "efficiency_of_an_ideal_solar_cell_0.5_μm_thick_by_direct_absorption_percent": 0.0}, "structure": {"cell": {"a": 7.61, "c": 10.809}, "sites": [["Li", "4c", 0, 0.5, 0], ["Li", "8f", 0.25, 0.25, 0.25], ["Fe", "2a", 0, 0, 0], ["Br", "4e", 0, 0, 0.2456], ["Br", "8h", 0.2445, 0.2445, 0], ["Cl", "4d", 0, 0.5, 0.25]], "relaxed_in": "r²SCAN+U (U = 2.5 eV on Fe)", "starting_structure": "a calculated one, made by putting other elements into a structure from the Materials Project or the Crystallography Open Database and relaxing it with the learned potential PET-OMat"}, "ground_state": {"method": "r²SCAN+U", "program": "dft", "energy_above_hull_meV_per_atom": 15, "magnetic_order": "antiferromagnetic"}, "notes_on_the_results": {"notes": ["Every transition is moved up by 0.63 eV, which makes the least direct gap 3.86 eV, as in HSE06. That is also its band gap.", "The transition across r²SCAN+U's least direct gap is forbidden or nearly so: its Kane energy 2|p|²/m is under 0.01 eV. No transition at that point up to 3.0 eV higher has a mean Kane energy of 1 eV.", "Some polarisation reaches 1 per μm at 4.11 eV, but from 4.29 to 4.56 eV none does, and only at 4.65 eV do they all. By axis, it is first reached at 4.13 eV across c and 4.25 eV along c. In between, the strongest absorption falls back to 0.30 per μm, at 4.52 eV.", "Up to 11 eV, the mean ε₂, smoothed by 0.1 eV, has peaks of 0.66 at 5.3 eV, 0.97 at 6.5 eV, 7.5 at 9.5 eV and 6.8 at 10.5 eV.", "The order of its spins splits polarisations that the given structure makes alike, so the spread of the onsets is unsure, and the birefringence may owe something to that order.", "A weaker band lies below the main absorption, and the onset at 1 per μm may be either's.", "The remaining notes are on the crystal's structure and ground state.", "The crystal's structure is within 0.1 Å of space group Fm-3m.", "The crystal's relaxation began in space group Fm-3m with 15 atoms in the primitive cell, and didn't keep that symmetry."]}, "run_times": {"this_property": ["HSE06 single point with band energies (30 atoms, 8 k-points, bands at 3 k-points, spin-polarised): 2.2 min on 16 vCPUs (Intel Xeon).", "r²SCAN+U single point with independent-particle optics (30 atoms, 64 k-points, 219 bands, k·p interpolation between the k-points, spin-polarised): 2.8 min on 16 vCPUs (Intel Xeon).", "r²SCAN+U single point with independent-particle optics (30 atoms, 64 k-points, 1 k-point for the optics, 65 empty bands, spin-polarised): 34 s on 16 vCPUs (AMD EPYC).", "Together these used 89 vCPU-minutes."]}}